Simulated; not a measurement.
{"material": "amorphous SiO₂/largely crystalline HfO₂ with an oxide layer of 50% Ag and 50% Ge", "family": "dipole layers between amorphous silica and largely crystalline hafnia", "design": {"dopant": "Ag", "codopant": "Ge", "share": 50}, "added_cations_1e14_per_cm2": {"Ag": 3.63, "Ge": 3.63}, "method": "Learned potentials made this structure. NEP89 quenched the two films, and PET-MAD relaxed them, and then, with every mass set to 25 u, melted the middle of the stack at 5000 K, held it at 3200 K for 4.5 ps, cooled it to 1400 K in 9 ps and then to 100 K, and relaxed it. r²SCAN at 500 eV (PAW, Γ point, dipole correction) then relaxed it for up to 12 steps, towards 0.12 eV/Å. Atoms tagged 0 stayed where the potentials put them, and those tagged 2 moved as one body. The undoped stacks' and crystalline oxides' values were calculated beforehand in the DFT code, with the same PAW files. A threshold shift is the vacuum step of a blank, which is the same stack with a layer of HfO₂, less this stack's.", "check_against_measurements": "This method missed its check: for six elements, differences between mean shifts were 0.32 V off, where 0.25 was allowed and predicting no change gives 0.44. That supports a large change's direction, and not its size. The other quantities are unchecked. No measured shift was compared for Ag. No measured shift was compared for Ge.", "limits": "There is no silicon channel, gate metal or fixed charge, and the layer was put at the interface by hand. The potentials have no explicit long-range electrostatics. PET-MAD's energies favour large dipoles more than r²SCAN's do, so it probably exaggerates differences between layers. The slab's free faces can set its gap. The melt's height is fixed by an assumed volume for each oxide, which the added thickness mostly repeats.", "note": "This is one small glass. Its step scatters from glass to glass by 0.6 to 1.2 V, depending on the layer, so only the mean of many is a prediction. A state's shares are as the DFT code divides it among the atoms, and another division would give other shares.", "zero_of_the_shifts": "The blank only adds HfO₂ to HfO₂, which should shift nothing, yet its vacuum step lies 0.26 ± 0.05 V from that of the stack with no layer, for an unknown cause. So the zero of these shifts is unsure by about that much, and those from the blank were mostly more negative than the measured ones.", "threshold_shift_of_all_cells_V": {"mean": -0.768, "standard_error": 0.079, "cells": 123, "mean_from_the_stack_with_no_layer": -0.512}, "r2SCAN": {"vacuum_step_hafnia_less_silica_eV": -2.0, "slab_gap_eV": 2.914, "highest_filled_state_shares": {"O": 0.36, "Si": 0.01, "Hf": 0.03, "Ge": 0.0, "Ag": 0.61}, "lowest_empty_state_shares": {"O": 0.44, "Si": 0.01, "Hf": 0.08, "Ge": 0.04, "Ag": 0.42}, "threshold_shift_V": 0.429, "largest_force_left_eV_per_angstrom": 0.077, "dopants": {"Ag": {"effective_coordination_number": 2.75, "oxygen_bond_angstrom": 2.266, "share_of_its_oxygens_on_Si": 0.55, "share_of_its_oxygens_on_Hf": 0.73}, "Ge": {"effective_coordination_number": 4.44, "oxygen_bond_angstrom": 1.807, "share_of_its_oxygens_on_Si": 0.05, "share_of_its_oxygens_on_Hf": 0.95}}, "Si_O_Si_bridges": 46, "oxygens_on_one_Si": 5, "O_O_bonds": 0}, "structure_from_the_learned_potentials": {"cell_angstrom": [10.5, 10.5, 29.0], "elements": "O Si Si O O Si Si O O Si O O O O O O Si Si O O O O O Si O O O O O Si O O Si Si Si O O O O O Si O Si O O Si O Si O O O O O O Si Si Si O Si O Si O O O O O Si Si Si O O O O O O O Hf O O Hf Hf O Hf O Hf O O Hf O O O Hf O O Hf O Hf O O Hf O O O O Hf O O O Hf Hf O O O Hf O Hf O Hf O O O Hf O Hf O Hf O O O Hf O O Hf O O Hf O Hf O O O Hf O O Ge Ge O Ag O O Ag O O O O O Ge Ge Ag O Ag O", "tags": "011101101001001000001100111100000101100011010011010001100011010011011000122121121211212112122221111211222212211222212111211221121211122122112122111111111111111111", "positions_angstrom": [[3.617, 1.126, 7.466], [0.171, 2.873, 10.807], [8.259, 1.479, 11.911], [8.19, 0.795, 10.45], [2.63, 7.328, 5.64], [7.013, 5.738, 11.806], [2.83, 1.724, 11.698], [6.095, 4.151, 5.877], [7.56, 6.369, 13.162], [1.507, 3.139, 6.262], [9.418, 0.23, 6.093], [1.997, 8.47, 10.007], [2.141, 4.634, 6.023], [0.182, 6.115, 6.085], [6.251, 2.842, 10.169], [10.441, 2.784, 5.93], [6.279, 2.517, 6.067], [1.749, 6.162, 6.416], [7.219, 9.412, 6.945], [8.988, 1.961, 8.016], [4.334, 8.591, 11.081], [9.279, 2.772, 11.755], [2.459, 2.173, 5.366], [8.832, 9.543, 7.046], [6.179, 4.408, 12.254], [2.692, 0.033, 11.799], [8.308, 8.829, 14.235], [10.483, 7.036, 13.835], [9.32, 8.074, 6.65], [2.61, 7.685, 8.735], [4.846, 8.746, 6.406], [6.202, 2.205, 7.666], [6.778, 5.261, 6.867], [9.493, 9.752, 13.69], [9.443, 6.507, 7.021], [0.012, 4.313, 10.07], [6.775, 1.884, 12.458], [1.699, 2.822, 7.857], [9.465, 6.393, 8.653], [7.808, 2.2, 5.615], [0.428, 7.672, 12.41], [5.959, 6.609, 10.946], [3.26, 8.761, 6.183], [0.007, 6.736, 11.143], [5.09, 1.649, 5.35], [9.194, 1.832, 6.392], [2.921, 1.663, 9.972], [2.774, 8.988, 11.35], [9.324, 9.931, 8.545], [8.256, 5.408, 10.808], [3.969, 6.852, 9.049], [2.619, 8.9, 7.661], [6.53, 4.688, 8.367], [0.095, 2.227, 15.218], [5.782, 2.955, 11.698], [3.077, 2.262, 8.493], [6.088, 8.315, 7.312], [6.265, 6.781, 6.822], [9.694, 5.738, 10.139], [1.477, 2.736, 11.72], [3.602, 1.123, 5.835], [2.829, 1.772, 13.528], [8.343, 5.433, 6.522], [1.749, 6.509, 8.023], [8.819, 0.638, 13.152], [10.192, 9.13, 12.348], [5.746, 3.326, 8.744], [9.262, 0.9, 9.218], [5.082, 7.58, 10.043], [5.972, 8.356, 8.945], [3.092, 10.142, 5.333], [4.138, 3.494, 8.593], [9.971, 2.238, 17.629], [0.218, 7.828, 21.644], [0.267, 9.579, 23.599], [4.099, 9.224, 19.198], [1.633, 9.577, 22.124], [7.546, 2.736, 16.261], [8.651, 7.733, 16.701], [6.882, 2.57, 22.142], [7.918, 9.359, 18.032], [5.47, 0.825, 21.654], [7.949, 6.286, 17.985], [9.563, 5.117, 15.338], [9.473, 4.321, 23.234], [9.544, 5.036, 18.062], [8.326, 9.575, 23.664], [0.159, 4.24, 19.52], [9.293, 2.746, 19.868], [7.993, 4.32, 21.856], [8.585, 0.229, 16.625], [6.882, 6.071, 22.142], [3.068, 9.575, 23.658], [8.327, 6.074, 23.664], [1.632, 2.576, 22.121], [6.723, 4.359, 18.004], [2.439, 9.483, 17.959], [6.496, 7.86, 17.983], [7.127, 5.791, 16.013], [6.885, 9.572, 22.138], [0.764, 0.183, 17.588], [6.427, 0.606, 17.964], [5.512, 2.57, 23.614], [5.466, 4.32, 21.656], [1.632, 6.077, 22.124], [2.748, 7.828, 21.84], [6.547, 2.426, 19.926], [7.996, 7.822, 21.85], [9.472, 7.823, 23.234], [5.446, 4.465, 19.591], [0.892, 6.125, 20.059], [5.467, 7.816, 21.655], [8.326, 2.57, 23.667], [9.474, 0.824, 23.233], [5.512, 6.069, 23.615], [0.073, 0.963, 19.482], [0.216, 4.326, 21.642], [5.329, 7.724, 19.586], [3.171, 0.872, 18.787], [2.039, 8.025, 12.467], [0.269, 2.576, 23.6], [5.186, 0.634, 19.505], [9.103, 7.903, 19.161], [4.215, 4.324, 23.236], [5.511, 9.573, 23.605], [3.191, 3.096, 14.955], [1.47, 2.527, 19.918], [2.75, 0.825, 21.838], [6.893, 6.08, 19.955], [4.215, 7.824, 23.236], [1.567, 4.021, 18.006], [4.249, 2.623, 11.864], [7.935, 2.098, 18.299], [2.746, 4.329, 21.84], [0.268, 6.074, 23.6], [0.271, 3.913, 16.295], [0.221, 0.83, 21.642], [4.216, 0.823, 23.234], [1.311, 7.84, 18.115], [4.206, 3.109, 18.918], [7.999, 0.823, 21.847], [8.598, 6.887, 14.791], [3.069, 2.576, 23.651], [3.069, 6.078, 23.655], [2.669, 2.57, 18.33], [0.337, 7.803, 19.6], [4.3, 6.038, 19.392], [9.495, 4.0, 13.528], [1.032, 9.553, 19.985], [8.759, 0.311, 19.195], [2.946, 10.455, 14.624], [0.071, 10.103, 14.872], [1.839, 4.449, 15.16], [3.054, 9.096, 16.196], [2.744, 2.174, 16.593], [6.542, 9.547, 20.018], [10.238, 0.812, 16.211], [6.529, 4.146, 16.183], [1.498, 7.695, 15.412], [5.03, 3.805, 15.396], [6.995, 0.876, 14.938], [0.086, 1.523, 9.912]]}, "structure_after_r2SCAN": {"cell_angstrom": [10.5, 10.5, 29.0], "elements": "O Si Si O O Si Si O O Si O O O O O O Si Si O O O O O Si O O O O O Si O O Si Si Si O O O O O Si O Si O O Si O Si O O O O O O Si Si Si O Si O Si O O O O O Si Si Si O O O O O O O Hf O O Hf Hf O Hf O Hf O O Hf O O O Hf O O Hf O Hf O O Hf O O O O Hf O O O Hf Hf O O O Hf O Hf O Hf O O O Hf O Hf O Hf O O O Hf O O Hf O O Hf O Hf O O O Hf O O Ge Ge O Ag O O Ag O O O O O Ge Ge Ag O Ag O", "tags": "011101101001001000001100111100000101100011010011010001100011010011011000122121121211212112122221111211222212211222212111211221121211122122112122111111111111111111", "positions_angstrom": [[3.617, 1.126, 7.466], [0.179, 2.843, 10.766], [8.264, 1.457, 11.888], [8.167, 0.799, 10.421], [2.63, 7.328, 5.64], [6.986, 5.686, 11.758], [2.806, 1.672, 11.686], [6.095, 4.151, 5.877], [7.48, 6.351, 13.11], [1.507, 3.139, 6.262], [9.418, 0.23, 6.093], [1.984, 8.438, 10.008], [2.141, 4.634, 6.023], [0.182, 6.115, 6.085], [6.203, 2.812, 10.174], [10.441, 2.784, 5.93], [6.279, 2.517, 6.067], [1.749, 6.162, 6.416], [7.219, 9.412, 6.945], [8.988, 1.961, 8.016], [4.326, 8.533, 11.099], [9.302, 2.735, 11.736], [2.459, 2.173, 5.366], [8.832, 9.543, 7.046], [6.147, 4.375, 12.23], [2.67, -0.02, 11.734], [8.256, 8.751, 14.148], [10.409, 6.936, 13.754], [9.32, 8.074, 6.65], [2.61, 7.685, 8.735], [4.846, 8.746, 6.406], [6.202, 2.205, 7.666], [6.778, 5.261, 6.867], [9.452, 9.66, 13.608], [9.443, 6.507, 7.021], [-0.015, 4.26, 10.005], [6.8, 1.879, 12.46], [1.699, 2.822, 7.857], [9.465, 6.393, 8.653], [7.808, 2.2, 5.615], [0.415, 7.597, 12.361], [5.961, 6.554, 10.878], [3.26, 8.761, 6.183], [0.045, 6.654, 11.096], [5.09, 1.649, 5.35], [9.194, 1.832, 6.392], [2.944, 1.654, 9.969], [2.764, 8.933, 11.349], [9.324, 9.931, 8.545], [8.263, 5.357, 10.807], [3.969, 6.852, 9.049], [2.619, 8.9, 7.661], [6.53, 4.688, 8.367], [-0.085, 2.082, 15.176], [5.76, 2.909, 11.71], [3.077, 2.262, 8.493], [6.088, 8.315, 7.312], [6.265, 6.781, 6.822], [9.687, 5.688, 10.108], [1.494, 2.748, 11.664], [3.602, 1.123, 5.835], [2.677, 1.642, 13.485], [8.343, 5.433, 6.522], [1.749, 6.509, 8.023], [8.817, 0.562, 13.086], [10.171, 9.045, 12.28], [5.746, 3.326, 8.744], [9.254, 0.894, 9.208], [5.083, 7.564, 10.03], [5.972, 8.356, 8.945], [3.092, 10.142, 5.333], [4.138, 3.494, 8.593], [9.782, 2.01, 17.59], [-0.053, 7.562, 21.547], [-0.004, 9.313, 23.502], [3.866, 8.96, 19.088], [1.362, 9.312, 22.027], [7.399, 2.558, 16.185], [8.432, 7.603, 16.634], [6.611, 2.305, 22.045], [7.675, 9.148, 17.908], [5.2, 0.56, 21.557], [7.737, 6.086, 17.901], [9.498, 5.061, 15.283], [9.202, 4.056, 23.137], [9.311, 4.793, 17.982], [8.055, 9.309, 23.567], [-0.086, 3.969, 19.425], [9.044, 2.482, 19.792], [7.722, 4.055, 21.758], [8.394, 0.073, 16.548], [6.611, 5.806, 22.045], [2.798, 9.31, 23.561], [8.056, 5.809, 23.567], [1.362, 2.311, 22.024], [6.463, 4.192, 17.879], [2.219, 9.222, 17.85], [6.269, 7.615, 17.896], [7.043, 5.606, 15.904], [6.614, 9.307, 22.041], [0.585, -0.024, 17.51], [6.192, 0.358, 17.85], [5.241, 2.305, 23.518], [5.195, 4.054, 21.559], [1.361, 5.812, 22.027], [2.477, 7.562, 21.743], [6.324, 2.168, 19.817], [7.725, 7.557, 21.754], [9.201, 7.558, 23.137], [5.216, 4.219, 19.481], [0.643, 5.865, 19.959], [5.196, 7.55, 21.558], [8.055, 2.305, 23.57], [9.203, 0.558, 23.136], [5.242, 5.803, 23.518], [-0.162, 0.711, 19.394], [-0.055, 4.06, 21.545], [5.087, 7.467, 19.483], [2.941, 0.603, 18.686], [2.021, 7.964, 12.458], [-0.002, 2.311, 23.502], [4.954, 0.39, 19.397], [8.862, 7.638, 19.073], [3.944, 4.059, 23.139], [5.24, 9.307, 23.508], [3.074, 2.958, 14.887], [1.231, 2.259, 19.84], [2.479, 0.559, 21.741], [6.649, 5.837, 19.877], [3.944, 7.558, 23.139], [1.356, 3.762, 17.946], [4.246, 2.526, 11.955], [7.728, 1.844, 18.193], [2.475, 4.064, 21.743], [-0.003, 5.809, 23.503], [0.109, 3.762, 16.227], [-0.05, 0.565, 21.545], [3.945, 0.558, 23.138], [1.07, 7.59, 18.002], [3.949, 2.831, 18.962], [7.728, 0.557, 21.75], [8.519, 6.807, 14.721], [2.798, 2.31, 23.554], [2.798, 5.812, 23.558], [2.454, 2.307, 18.256], [0.1, 7.544, 19.485], [4.071, 5.782, 19.264], [9.512, 4.016, 13.443], [0.791, 9.279, 19.895], [8.536, 0.05, 19.092], [2.751, 10.28, 14.568], [-0.004, 9.969, 14.828], [1.704, 4.29, 15.142], [2.912, 8.858, 16.123], [2.676, 2.011, 16.519], [6.292, 9.302, 19.925], [10.068, 0.646, 16.151], [6.402, 3.978, 16.063], [1.463, 7.366, 15.332], [4.92, 3.665, 15.251], [6.889, 0.692, 14.803], [0.094, 1.475, 9.904]]}, "run_times": ["melt and quench of 2 cells with the learned potential PET-MAD, 64 runs (162 atoms): 2,078 to 6,622 s each on 4 vCPUs (AMD EPYC, Intel Xeon).", "r²SCAN relaxation, 127 runs (162 atoms): 109 to 910 s each on 16 vCPUs (AMD EPYC, Intel Xeon).", "HSE06 single point, 3 runs (162 atoms): 580 to 706 s each on 16 vCPUs (AMD EPYC)."]}